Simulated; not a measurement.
{"formula": "Pa2ZrSe6", "space_group": "C2/m", "property": "Bader charges", "method": {"name": "r²SCAN+rVV10, with Bader's analysis of the density", "program": "our DFT code", "known_error": "In our tests on over 100 crystals, our DFT code's and VASP's mean charges of an element differed by 0.01 e in the median, and by about 0.3 e at most, in perchlorates, where our DFT code's match a calculation with all the electrons."}, "notes": ["A Bader charge is not an oxidation state: in a salt it's usually smaller, and in an alloy it also counts how the atoms share the space.", "Our own script averages the atoms' charges, and gives any maximum of the density on a bond between two like atoms of a non-metal or metalloid to those atoms.", "Electrons between the atoms, as in an electride, count as an atom's unless the density has a maximum there.", "The values leave out spin–orbit coupling.", "The remaining notes are on the crystal's structure and ground state.", "Few compounds of Pa have been made, so a missing competing phase is likelier than usual.", "A partly filled 5f shell has several states in r²SCAN, and a calculation can end in one that is up to 0.1 eV per atom above the lowest, with another gap and another ranking of the magnetic orders.", "r²SCAN puts the filled 5f levels of protactinium too high and the empty ones too low, which can close a gap.", "r²SCAN+rVV10 can give a metal moments that are too large, or that the real one lacks, and can choose the wrong order."], "caution": "The crystal's structure or ground state is in some doubt; see the notes after the results.", "structure": {"cell": {"a": 17.08, "b": 4.071, "c": 7.828, "beta": 99.32}, "sites": [["Pa", "4i", 0.3379, 0, 0.6735], ["Zr", "2a", 0, 0, 0], ["Se", "4i", 0.1595, 0, 0.0702], ["Se", "4i", 0.1676, 0, 0.5827], ["Se", "4i", 0.4948, 0, 0.2328]], "relaxed_in": "r²SCAN+rVV10", "starting_structure": "a calculated one from the Alexandria database"}, "values": {"mean_charges_e": {"Pa": 2.1, "Zr": 2.04, "Se": -1.04}, "mean_basin_volumes_Å3": {"Pa": 21.2, "Zr": 13.9, "Se": 35.3}}, "ground_state": {"method": "r²SCAN+rVV10", "program": "our DFT code", "energy_above_hull_meV_per_atom": 91, "magnetic_order": "antiferromagnetic", "kind_of_order_is_decided_in_this_method": false}, "notes_on_the_results": {"notes": ["The remaining notes are on the crystal's structure and ground state.", "The ground state's moments on protactinium are the spins alone, without the orbital moments that spin–orbit coupling brings. The real moments on protactinium, and their order, may be quite different, or they may vanish.", "The ground state's bands, in r²SCAN+rVV10, touch or overlap only slightly, and that functional can close a real gap."]}, "run_times": {"this_property": ["Our DFT code, r²SCAN+rVV10 single point with Bader charges (18 atoms, 192 k-points, spin-polarised): 53 s on 16 vCPUs (Intel Xeon)."]}}